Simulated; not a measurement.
{"material": "amorphous Zr₀.₆Si₀.₄O₁.₂₂N₀.₅₂ on 4H-SiC", "family": "amorphous insulators on GaN and silicon carbide", "design": {"channel": "4H-SiC", "host": "Zr", "guest": "Si", "share": 0.4, "nitrogen": 0.3}, "what": "one periodic stack of amorphous Zr₀.₆Si₀.₄O₁.₂₂N₀.₅₂ and 4H-SiC(0001), with two interfaces", "formula": "Zr24C120H24N24O56Si136", "method": "Quenched from the melt with the learned potential PET-MAD, and partly relaxed in r²SCAN with the channel's inner planes held. The barriers use this stack's line-up, HSE06 edges for the channel, and dielectric-dependent PBE0 edges for the vibrating glass. The channel is two mirrored halves, whose backs are capped with hydrogen and face each other across a gap.", "check_against_measurements": {"summary": "Barriers for holes were compared with 18 photoemission values from three groups, mostly of simple oxides on GaN. A change of insulator within one group's values was 0.63 eV off, against 1.03 eV for predicting no change, but among the metal oxides alone it was hardly better than predicting no change. Barriers for electrons failed the same check (1.6 eV off, no better than no change), and oxynitrides, the interface's own dipole and the other properties are unchecked.", "properties": {"barrier for holes": {"bar": "missed, with an error in a change of 0.63 eV, where 0.5 was allowed and predicting no change gives 1.03", "least_change_taken_as_resolved": "0.65 eV"}}, "failed": {"barrier for electrons": "an error in a change of 1.63 eV, against a bar of 0.50 and 1.60 for predicting no change"}}, "known_limit": "Against 12 measured cases on GaN and SiC, ten of this method's conduction edges were within about 0.8 eV, as often high as low. MgO's was about 3 eV too low, and that of an oxide of Al and Ti 1.5 eV too high. So a change in the barrier for electrons between insulators was no better than predicting none.", "caveats": ["By our own rule, a cell is partly crystallised if its cations' strongest Bragg peak is over half a perfect crystal's. Glassy ones have 0.15 to 0.4 of it, and some lie between.", "The hybrid's gaps of these glasses can miss those of real films by about 2 eV either way. Silica's is 9.9 eV against a measured 8.9 (Afanas'ev and Stesmans, 2000), and MgO's barriers on GaN are 2.3 eV for holes and 0.1 for electrons, against a measured 1.2 and 2.8 (Supardan and colleagues, 2019)."], "quench_ps": 13.8, "partly_crystallised": false, "strongest_bragg_peak_of_the_cations": 0.183, "barriers_ev": {"electrons": -0.202, "holes": 2.011}, "r2scan_gap_at_one_k_point_ev": 1.593, "largest_force_left_ev_angstrom": 0.113, "structure_from_learned_potential": {"lattice_angstrom": [[9.228, 5.328, 0.0], [-9.228, 5.328, 0.0], [0.0, 0.0, 46.055]], "sites_fractional": [["Si", 0.9976, 0.503, 0.5934], ["Si", 0.175, 0.8368, 0.5952], ["Si", 0.0009, 0.0018, 0.5959], ["Si", 0.1653, 0.3325, 0.5971], ["Si", 0.3333, 0.6661, 0.5933], ["Si", 0.3361, 0.164, 0.5964], ["Si", 0.5046, 0.504, 0.5967], ["Si", 0.6675, 0.8348, 0.595], ["Si", 0.5049, 0.0037, 0.5956], ["Si", 0.6699, 0.3406, 0.5961], ["Si", 0.8367, 0.6712, 0.5939], ["Si", 0.831, 0.1646, 0.5945], ["C", 0.1675, 0.668, 0.5807], ["C", 0.3383, 0.0021, 0.5809], ["C", 0.1696, 0.168, 0.5829], ["C", 0.3344, 0.4981, 0.5822], ["C", 0.5002, 0.8349, 0.581], ["C", 0.5004, 0.3345, 0.5828], ["C", 0.6684, 0.6692, 0.581], ["C", 0.835, 0.0003, 0.5809], ["C", 0.6683, 0.172, 0.5819], ["C", 0.833, 0.5028, 0.5803], ["C", 0.0056, 0.8368, 0.5825], ["C", 0.9996, 0.3336, 0.5818], ["Si", 0.1669, 0.6673, 0.54], ["Si", 0.3345, 0.0005, 0.5404], ["Si", 0.1674, 0.1672, 0.5412], ["Si", 0.3337, 0.499, 0.5409], ["Si", 0.5, 0.8338, 0.5403], ["Si", 0.4998, 0.3334, 0.5412], ["Si", 0.6665, 0.667, 0.5404], ["Si", 0.8337, 0.9998, 0.5404], ["Si", 0.6666, 0.1679, 0.5407], ["Si", 0.8326, 0.4999, 0.5399], ["Si", 0.001, 0.8342, 0.5408], ["Si", 0.9999, 0.333, 0.5407], ["C", 0.1667, 0.5, 0.5268], ["C", 0.3333, 0.8333, 0.5268], ["C", 0.1667, 1.0, 0.5268], ["C", 0.3333, 0.3333, 0.5268], ["C", 0.5, 0.6667, 0.5268], ["C", 0.5, 0.1667, 0.5268], ["C", 0.6667, 0.5, 0.5268], ["C", 0.8333, 0.8333, 0.5268], ["C", 0.6667, 1.0, 0.5268], ["C", 0.8333, 0.3333, 0.5268], ["C", 0.0, 0.6667, 0.5268], ["C", 0.0, 0.1667, 0.5268], ["Si", 0.1667, 0.5, 0.4857], ["Si", 0.3333, 0.8333, 0.4857], ["Si", 0.1667, 1.0, 0.4857], ["Si", 0.3333, 0.3333, 0.4857], ["Si", 0.5, 0.6667, 0.4857], ["Si", 0.5, 0.1667, 0.4857], ["Si", 0.6667, 0.5, 0.4857], ["Si", 0.8333, 0.8333, 0.4857], ["Si", 0.6667, 1.0, 0.4857], ["Si", 0.8333, 0.3333, 0.4857], ["Si", 0.0, 0.6667, 0.4857], ["Si", 0.0, 0.1667, 0.4857], ["C", 0.1667, 0.6667, 0.472], ["C", 0.3333, 0.0, 0.472], ["C", 0.1667, 0.1667, 0.472], ["C", 0.3333, 0.5, 0.472], ["C", 0.5, 0.8333, 0.472], ["C", 0.5, 0.3333, 0.472], ["C", 0.6667, 0.6667, 0.472], ["C", 0.8333, 0.0, 0.472], ["C", 0.6667, 0.1667, 0.472], ["C", 0.8333, 0.5, 0.472], ["C", 0.0, 0.8333, 0.472], ["C", 0.0, 0.3333, 0.472], ["Si", 0.1667, 0.6667, 0.431], ["Si", 0.3333, 0.0, 0.431], ["Si", 0.1667, 0.1667, 0.431], ["Si", 0.3333, 0.5, 0.431], ["Si", 0.5, 0.8333, 0.431], ["Si", 0.5, 0.3333, 0.431], ["Si", 0.6667, 0.6667, 0.431], ["Si", 0.8333, 0.0, 0.431], ["Si", 0.6667, 0.1667, 0.431], ["Si", 0.8333, 0.5, 0.431], ["Si", 0.0, 0.8333, 0.431], ["Si", 0.0, 0.3333, 0.431], ["C", 1.0, 0.5, 0.4175], ["C", 0.1667, 0.8333, 0.4175], ["C", 0.0, 0.0, 0.4175], ["C", 0.1667, 0.3333, 0.4175], ["C", 0.3333, 0.6667, 0.4175], ["C", 0.3333, 0.1667, 0.4175], ["C", 0.5, 0.5, 0.4175], ["C", 0.6667, 0.8333, 0.4175], ["C", 0.5, 1.0, 0.4175], ["C", 0.6667, 0.3333, 0.4175], ["C", 0.8333, 0.6667, 0.4175], ["C", 0.8333, 0.1667, 0.4175], ["Si", 1.0, 0.5, 0.3764], ["Si", 0.1667, 0.8333, 0.3764], ["Si", 0.0, 0.0, 0.3764], ["Si", 0.1667, 0.3333, 0.3764], ["Si", 0.3333, 0.6667, 0.3764], ["Si", 0.3333, 0.1667, 0.3764], ["Si", 0.5, 0.5, 0.3764], ["Si", 0.6667, 0.8333, 0.3764], ["Si", 0.5, 1.0, 0.3764], ["Si", 0.6667, 0.3333, 0.3764], ["Si", 0.8333, 0.6667, 0.3764], ["Si", 0.8333, 0.1667, 0.3764], ["C", 0.1667, 0.6667, 0.3627], ["C", 0.3333, 0.0, 0.3627], ["C", 0.1667, 0.1667, 0.3627], ["C", 0.3333, 0.5, 0.3627], ["C", 0.5, 0.8333, 0.3627], ["C", 0.5, 0.3333, 0.3627], ["C", 0.6667, 0.6667, 0.3627], ["C", 0.8333, 0.0, 0.3627], ["C", 0.6667, 0.1667, 0.3627], ["C", 0.8333, 0.5, 0.3627], ["C", 0.0, 0.8333, 0.3627], ["C", 0.0, 0.3333, 0.3627], ["H", 0.1667, 0.6667, 0.3394], ["H", 0.3333, 0.0, 0.3394], ["H", 0.1667, 0.1667, 0.3394], ["H", 0.3333, 0.5, 0.3394], ["H", 0.5, 0.8333, 0.3394], ["H", 0.5, 0.3333, 0.3394], ["H", 0.6667, 0.6667, 0.3394], ["H", 0.8333, 0.0, 0.3394], ["H", 0.6667, 0.1667, 0.3394], ["H", 0.8333, 0.5, 0.3394], ["H", 0.0, 0.8333, 0.3394], ["H", 0.0, 0.3333, 0.3394], ["Si", 0.0011, 0.5036, 0.0002], ["Si", 0.1645, 0.8384, 0.0014], ["Si", 0.9994, 0.0021, 0.9998], ["Si", 0.167, 0.3354, 0.0004], ["Si", 0.3333, 0.67, 0.9984], ["Si", 0.3345, 0.1745, 0.9982], ["Si", 0.4998, 0.504, 0.001], ["Si", 0.6684, 0.835, 0.9977], ["Si", 0.4975, 0.0022, 0.9995], ["Si", 0.669, 0.3333, 0.0011], ["Si", 0.8345, 0.6662, 0.001], ["Si", 0.8318, 0.1664, 0.0005], ["C", 0.1675, 0.6702, 0.0135], ["C", 0.3333, 0.0065, 0.0133], ["C", 0.1672, 0.1685, 0.0131], ["C", 0.3327, 0.5032, 0.0138], ["C", 0.5012, 0.8357, 0.0124], ["C", 0.5013, 0.337, 0.0135], ["C", 0.6671, 0.6686, 0.0132], ["C", 0.8323, 0.0003, 0.0132], ["C", 0.6655, 0.1651, 0.0141], ["C", 0.8344, 0.5008, 0.0141], ["C", 0.9978, 0.8353, 0.0145], ["C", 1.0, 0.3349, 0.0136], ["Si", 0.1671, 0.6671, 0.0545], ["Si", 0.3336, 0.0018, 0.0544], ["Si", 0.167, 0.1667, 0.0544], ["Si", 0.3332, 0.5009, 0.0547], ["Si", 0.5005, 0.8338, 0.0539], ["Si", 0.4998, 0.3337, 0.0546], ["Si", 0.6665, 0.6672, 0.0545], ["Si", 0.8327, 0.9997, 0.0543], ["Si", 0.6663, 0.1657, 0.0548], ["Si", 0.8337, 0.5002, 0.0549], ["Si", 0.9996, 0.8338, 0.055], ["Si", 0.0002, 0.3335, 0.0546], ["C", 0.1667, 0.5, 0.0682], ["C", 0.3333, 0.8333, 0.0682], ["C", 0.1667, 1.0, 0.0682], ["C", 0.3333, 0.3333, 0.0682], ["C", 0.5, 0.6667, 0.0682], ["C", 0.5, 0.1667, 0.0682], ["C", 0.6667, 0.5, 0.0682], ["C", 0.8333, 0.8333, 0.0682], ["C", 0.6667, 1.0, 0.0682], ["C", 0.8333, 0.3333, 0.0682], ["C", 0.0, 0.6667, 0.0682], ["C", 0.0, 0.1667, 0.0682], ["Si", 0.1667, 0.5, 0.1093], ["Si", 0.3333, 0.8333, 0.1093], ["Si", 0.1667, 1.0, 0.1093], ["Si", 0.3333, 0.3333, 0.1093], ["Si", 0.5, 0.6667, 0.1093], ["Si", 0.5, 0.1667, 0.1093], ["Si", 0.6667, 0.5, 0.1093], ["Si", 0.8333, 0.8333, 0.1093], ["Si", 0.6667, 1.0, 0.1093], ["Si", 0.8333, 0.3333, 0.1093], ["Si", 0.0, 0.6667, 0.1093], ["Si", 0.0, 0.1667, 0.1093], ["C", 0.1667, 0.6667, 0.123], ["C", 0.3333, 0.0, 0.123], ["C", 0.1667, 0.1667, 0.123], ["C", 0.3333, 0.5, 0.123], ["C", 0.5, 0.8333, 0.123], ["C", 0.5, 0.3333, 0.123], ["C", 0.6667, 0.6667, 0.123], ["C", 0.8333, 0.0, 0.123], ["C", 0.6667, 0.1667, 0.123], ["C", 0.8333, 0.5, 0.123], ["C", 0.0, 0.8333, 0.123], ["C", 0.0, 0.3333, 0.123], ["Si", 0.1667, 0.6667, 0.164], ["Si", 0.3333, 0.0, 0.164], ["Si", 0.1667, 0.1667, 0.164], ["Si", 0.3333, 0.5, 0.164], ["Si", 0.5, 0.8333, 0.164], ["Si", 0.5, 0.3333, 0.164], ["Si", 0.6667, 0.6667, 0.164], ["Si", 0.8333, 0.0, 0.164], ["Si", 0.6667, 0.1667, 0.164], ["Si", 0.8333, 0.5, 0.164], ["Si", 0.0, 0.8333, 0.164], ["Si", 0.0, 0.3333, 0.164], ["C", 1.0, 0.5, 0.1776], ["C", 0.1667, 0.8333, 0.1776], ["C", 0.0, 0.0, 0.1776], ["C", 0.1667, 0.3333, 0.1776], ["C", 0.3333, 0.6667, 0.1776], ["C", 0.3333, 0.1667, 0.1776], ["C", 0.5, 0.5, 0.1776], ["C", 0.6667, 0.8333, 0.1776], ["C", 0.5, 1.0, 0.1776], ["C", 0.6667, 0.3333, 0.1776], ["C", 0.8333, 0.6667, 0.1776], ["C", 0.8333, 0.1667, 0.1776], ["Si", 1.0, 0.5, 0.2187], ["Si", 0.1667, 0.8333, 0.2187], ["Si", 0.0, 0.0, 0.2187], ["Si", 0.1667, 0.3333, 0.2187], ["Si", 0.3333, 0.6667, 0.2187], ["Si", 0.3333, 0.1667, 0.2187], ["Si", 0.5, 0.5, 0.2187], ["Si", 0.6667, 0.8333, 0.2187], ["Si", 0.5, 1.0, 0.2187], ["Si", 0.6667, 0.3333, 0.2187], ["Si", 0.8333, 0.6667, 0.2187], ["Si", 0.8333, 0.1667, 0.2187], ["C", 0.1667, 0.6667, 0.2324], ["C", 0.3333, 0.0, 0.2324], ["C", 0.1667, 0.1667, 0.2324], ["C", 0.3333, 0.5, 0.2324], ["C", 0.5, 0.8333, 0.2324], ["C", 0.5, 0.3333, 0.2324], ["C", 0.6667, 0.6667, 0.2324], ["C", 0.8333, 0.0, 0.2324], ["C", 0.6667, 0.1667, 0.2324], ["C", 0.8333, 0.5, 0.2324], ["C", 0.0, 0.8333, 0.2324], ["C", 0.0, 0.3333, 0.2324], ["H", 0.1667, 0.6667, 0.2556], ["H", 0.3333, 0.0, 0.2556], ["H", 0.1667, 0.1667, 0.2556], ["H", 0.3333, 0.5, 0.2556], ["H", 0.5, 0.8333, 0.2556], ["H", 0.5, 0.3333, 0.2556], ["H", 0.6667, 0.6667, 0.2556], ["H", 0.8333, 0.0, 0.2556], ["H", 0.6667, 0.1667, 0.2556], ["H", 0.8333, 0.5, 0.2556], ["H", 0.0, 0.8333, 0.2556], ["H", 0.0, 0.3333, 0.2556], ["O", 0.5758, 0.4632, 0.8673], ["O", 0.8059, 0.338, 0.7211], ["O", 0.8458, 0.557, 0.8952], ["Zr", 0.3343, 0.5792, 0.7221], ["Si", 0.4821, 0.9739, 0.8923], ["Zr", 0.0723, 0.5475, 0.8393], ["N", 0.9656, 0.0671, 0.7873], ["N", 0.5965, 0.8678, 0.8106], ["Zr", 0.1395, 0.1785, 0.7387], ["O", 0.9977, 0.5177, 0.6287], ["N", 0.4058, 0.4743, 0.8219], ["O", 0.2436, 0.2987, 0.7805], ["Si", 0.6277, 0.2268, 0.7216], ["Si", 0.2963, 0.4673, 0.7934], ["N", 0.8629, 0.3634, 0.8399], ["N", 0.3415, 0.6804, 0.961], ["O", 0.0092, 0.3394, 0.6856], ["Zr", 0.1044, 0.2282, 0.8178], ["O", 0.053, 0.965, 0.8302], ["N", 0.3506, 0.2113, 0.9599], ["O", 0.5868, 0.3704, 0.9159], ["O", 0.1983, 0.5111, 0.8647], ["O", 0.7961, 0.0605, 0.676], ["N", 0.6756, 0.8201, 0.9601], ["Zr", 0.0088, 0.1466, 0.6613], ["O", 0.5531, 0.8731, 0.6774], ["O", 0.185, 0.228, 0.8609], ["Si", 0.3326, 0.357, 0.9487], ["Si", 0.661, 0.9901, 0.6488], ["Si", 0.855, 0.1146, 0.769], ["O", 0.6816, 0.3769, 0.6317], ["O", 0.0006, 0.0101, 0.6314], ["O", 0.2084, 0.8525, 0.6304], ["Zr", 0.9987, 0.3345, 0.9437], ["N", 0.1749, 0.3369, 0.9625], ["O", 0.8409, 0.1744, 0.9646], ["Zr", 0.0259, 0.0116, 0.8722], ["Zr", 0.1932, 0.8833, 0.7154], ["Si", 0.8306, 0.6941, 0.7033], ["N", 0.6233, 0.3268, 0.8079], ["O", 0.6693, 0.3176, 0.9664], ["O", 0.9903, 0.9922, 0.9644], ["Zr", 0.351, 0.4622, 0.8698], ["Zr", 0.1254, 0.6092, 0.7711], ["Si", 0.6766, 0.5147, 0.8976], ["N", 0.005, 0.8623, 0.901], ["N", 0.5427, 0.2714, 0.7487], ["N", 0.9327, 0.1784, 0.7357], ["O", 0.8418, 0.6667, 0.9653], ["O", 0.2812, 0.6197, 0.6834], ["N", 0.6871, 0.6765, 0.9082], ["O", 0.7255, 0.5618, 0.68], ["O", 0.1887, 0.0192, 0.7483], ["Zr", 0.4865, 0.6746, 0.6569], ["Zr", 0.5349, 0.4228, 0.7144], ["O", 0.0045, 0.7583, 0.7645], ["O", 0.762, 0.5868, 0.7338], ["Zr", 0.8018, 0.9164, 0.8226], ["N", 0.6532, 0.8417, 0.6315], ["N", 0.8919, 0.5081, 0.7844], ["O", 0.4703, 0.8398, 0.9115], ["O", 0.7969, 0.8229, 0.7058], ["Zr", 0.4198, 0.8996, 0.8175], ["Zr", 0.2817, 0.8117, 0.9387], ["N", 0.1275, 0.4371, 0.8046], ["Si", 0.7982, 0.35, 0.8047], ["Zr", 0.1282, 0.4912, 0.654], ["Zr", 0.5135, 0.1926, 0.9389], ["Si", 0.6887, 0.5252, 0.6443], ["O", 0.3397, 0.1353, 0.6319], ["O", 0.1229, 0.6874, 0.9114], ["O", 0.638, 0.1223, 0.8943], ["O", 0.5639, 0.2795, 0.6942], ["O", 0.3134, 0.973, 0.6807], ["Zr", 0.694, 0.9461, 0.7128], ["Zr", 0.8633, 0.8202, 0.9399], ["O", 0.3728, 0.0093, 0.9109], ["O", 0.3213, 0.6474, 0.6291], ["O", 0.809, 0.14, 0.6297], ["O", 0.83, 0.6626, 0.6295], ["O", 0.0479, 0.7039, 0.8579], ["Si", 0.6792, 0.759, 0.8763], ["N", 0.5116, 0.0099, 0.6339], ["N", 0.7163, 0.6631, 0.7867], ["O", 0.9993, 0.7466, 0.7], ["O", 0.3244, 0.3719, 0.7275], ["O", 0.48, 0.0077, 0.9639], ["O", 0.9638, 0.2817, 0.9011], ["O", 0.1611, 0.8447, 0.9662], ["O", 0.911, 0.1348, 0.8374], ["Si", 0.9542, 0.3311, 0.7192], ["O", 0.5288, 0.7552, 0.7308], ["O", 0.3527, 0.4297, 0.9158], ["N", 0.5334, 0.5238, 0.6342], ["O", 0.5947, 0.0653, 0.7218], ["O", 0.4786, 0.5015, 0.9643], ["Si", 0.0071, 0.7057, 0.8916], ["O", 0.0007, 0.4967, 0.9646], ["Zr", 0.5775, 0.7473, 0.7736], ["Zr", 0.5072, 0.6898, 0.935], ["Si", 0.349, 0.9954, 0.646], ["O", 0.4892, 0.5639, 0.6944], ["O", 0.7181, 0.9573, 0.7592], ["Si", 0.8355, 0.6226, 0.7688], ["O", 0.7932, 0.2104, 0.7864], ["O", 0.095, 0.4671, 0.7351], ["O", 0.1092, 0.1247, 0.697], ["O", 0.4344, 0.9377, 0.8588], ["O", 0.7381, 0.7186, 0.8456], ["O", 0.5022, 0.6783, 0.8733], ["N", 0.1451, 0.3292, 0.6347], ["Si", 0.5091, 0.2143, 0.7827], ["Zr", 0.6122, 0.5118, 0.8238], ["N", 0.3819, 0.0531, 0.7953], ["Zr", 0.1503, 0.9233, 0.7924], ["Zr", 0.8228, 0.197, 0.8706], ["N", 0.352, 0.6058, 0.7703], ["N", 0.7962, 0.9444, 0.8729], ["O", 0.2425, 0.7557, 0.7374], ["N", 0.2039, 0.7606, 0.8062]]}, "structure_after_r2scan": {"lattice_angstrom": [[9.228, 5.328, 0.0], [-9.228, 5.328, 0.0], [0.0, 0.0, 46.055]], "sites_fractional": [["Si", 0.9968, 0.5009, 0.5932], ["Si", 0.1737, 0.8347, 0.595], ["Si", 0.0001, 0.9991, 0.5954], ["Si", 0.1639, 0.33, 0.5967], ["Si", 0.332, 0.6637, 0.5932], ["Si", 0.3355, 0.1619, 0.5963], ["Si", 0.5041, 0.5013, 0.5961], ["Si", 0.6668, 0.8322, 0.5948], ["Si", 0.504, 0.0012, 0.5955], ["Si", 0.6691, 0.3378, 0.5956], ["Si", 0.8361, 0.6686, 0.5938], ["Si", 0.8306, 0.1622, 0.5943], ["C", 0.1668, 0.6662, 0.5808], ["C", 0.3374, 0.0002, 0.5808], ["C", 0.1691, 0.1659, 0.5828], ["C", 0.3338, 0.4964, 0.5822], ["C", 0.4994, 0.8327, 0.5811], ["C", 0.4994, 0.3318, 0.5825], ["C", 0.6683, 0.6673, 0.5809], ["C", 0.8343, 0.9984, 0.5808], ["C", 0.6679, 0.1696, 0.582], ["C", 0.8326, 0.5008, 0.5801], ["C", 0.0046, 0.8344, 0.5824], ["C", 0.9984, 0.3318, 0.5818], ["Si", 0.1668, 0.667, 0.54], ["Si", 0.3344, 0.0001, 0.5403], ["Si", 0.1674, 0.1669, 0.5411], ["Si", 0.3335, 0.4986, 0.5407], ["Si", 0.4996, 0.8333, 0.5403], ["Si", 0.4995, 0.3328, 0.541], ["Si", 0.6666, 0.6668, 0.5403], ["Si", 0.8335, 0.9993, 0.5403], ["Si", 0.6666, 0.1675, 0.5406], ["Si", 0.8327, 0.4996, 0.5398], ["Si", 0.0009, 0.8336, 0.5407], ["Si", 0.9996, 0.3326, 0.5406], ["C", 0.1667, 0.5, 0.5268], ["C", 0.3333, 0.8333, 0.5268], ["C", 0.1667, 1.0, 0.5268], ["C", 0.3333, 0.3333, 0.5268], ["C", 0.5, 0.6667, 0.5268], ["C", 0.5, 0.1667, 0.5268], ["C", 0.6667, 0.5, 0.5268], ["C", 0.8333, 0.8333, 0.5268], ["C", 0.6667, 1.0, 0.5268], ["C", 0.8333, 0.3333, 0.5268], ["C", 0.0, 0.6667, 0.5268], ["C", 0.0, 0.1667, 0.5268], ["Si", 0.1667, 0.5, 0.4857], ["Si", 0.3333, 0.8333, 0.4857], ["Si", 0.1667, 1.0, 0.4857], ["Si", 0.3333, 0.3333, 0.4857], ["Si", 0.5, 0.6667, 0.4857], ["Si", 0.5, 0.1667, 0.4857], ["Si", 0.6667, 0.5, 0.4857], ["Si", 0.8333, 0.8333, 0.4857], ["Si", 0.6667, 1.0, 0.4857], ["Si", 0.8333, 0.3333, 0.4857], ["Si", 0.0, 0.6667, 0.4857], ["Si", 0.0, 0.1667, 0.4857], ["C", 0.1667, 0.6667, 0.472], ["C", 0.3333, 0.0, 0.472], ["C", 0.1667, 0.1667, 0.472], ["C", 0.3333, 0.5, 0.472], ["C", 0.5, 0.8333, 0.472], ["C", 0.5, 0.3333, 0.472], ["C", 0.6667, 0.6667, 0.472], ["C", 0.8333, 0.0, 0.472], ["C", 0.6667, 0.1667, 0.472], ["C", 0.8333, 0.5, 0.472], ["C", 0.0, 0.8333, 0.472], ["C", 0.0, 0.3333, 0.472], ["Si", 0.1667, 0.6667, 0.431], ["Si", 0.3333, 0.0, 0.431], ["Si", 0.1667, 0.1667, 0.431], ["Si", 0.3333, 0.5, 0.431], ["Si", 0.5, 0.8333, 0.431], ["Si", 0.5, 0.3333, 0.431], ["Si", 0.6667, 0.6667, 0.431], ["Si", 0.8333, 0.0, 0.431], ["Si", 0.6667, 0.1667, 0.431], ["Si", 0.8333, 0.5, 0.431], ["Si", 0.0, 0.8333, 0.431], ["Si", 0.0, 0.3333, 0.431], ["C", 1.0, 0.5, 0.4175], ["C", 0.1667, 0.8333, 0.4175], ["C", 0.0, 0.0, 0.4175], ["C", 0.1667, 0.3333, 0.4175], ["C", 0.3333, 0.6667, 0.4175], ["C", 0.3333, 0.1667, 0.4175], ["C", 0.5, 0.5, 0.4175], ["C", 0.6667, 0.8333, 0.4175], ["C", 0.5, 1.0, 0.4175], ["C", 0.6667, 0.3333, 0.4175], ["C", 0.8333, 0.6667, 0.4175], ["C", 0.8333, 0.1667, 0.4175], ["Si", 1.0, 0.5, 0.3764], ["Si", 0.1667, 0.8333, 0.3764], ["Si", 0.0, 0.0, 0.3764], ["Si", 0.1667, 0.3333, 0.3764], ["Si", 0.3333, 0.6667, 0.3764], ["Si", 0.3333, 0.1667, 0.3764], ["Si", 0.5, 0.5, 0.3764], ["Si", 0.6667, 0.8333, 0.3764], ["Si", 0.5, 1.0, 0.3764], ["Si", 0.6667, 0.3333, 0.3764], ["Si", 0.8333, 0.6667, 0.3764], ["Si", 0.8333, 0.1667, 0.3764], ["C", 0.1667, 0.6667, 0.3627], ["C", 0.3333, 0.0, 0.3627], ["C", 0.1667, 0.1667, 0.3627], ["C", 0.3333, 0.5, 0.3627], ["C", 0.5, 0.8333, 0.3627], ["C", 0.5, 0.3333, 0.3627], ["C", 0.6667, 0.6667, 0.3627], ["C", 0.8333, 0.0, 0.3627], ["C", 0.6667, 0.1667, 0.3627], ["C", 0.8333, 0.5, 0.3627], ["C", 0.0, 0.8333, 0.3627], ["C", 0.0, 0.3333, 0.3627], ["H", 0.1667, 0.6667, 0.3394], ["H", 0.3333, 0.0, 0.3394], ["H", 0.1667, 0.1667, 0.3394], ["H", 0.3333, 0.5, 0.3394], ["H", 0.5, 0.8333, 0.3394], ["H", 0.5, 0.3333, 0.3394], ["H", 0.6667, 0.6667, 0.3394], ["H", 0.8333, 0.0, 0.3394], ["H", 0.6667, 0.1667, 0.3394], ["H", 0.8333, 0.5, 0.3394], ["H", 0.0, 0.8333, 0.3394], ["H", 0.0, 0.3333, 0.3394], ["Si", 0.9996, 0.502, 0.0006], ["Si", 0.1634, 0.8358, 0.0015], ["Si", 0.998, 0.9995, 0.9999], ["Si", 0.1653, 0.3333, 0.0005], ["Si", 0.3324, 0.668, 0.9987], ["Si", 0.3324, 0.172, 0.9987], ["Si", 0.4981, 0.5013, 0.001], ["Si", 0.6673, 0.833, 0.9979], ["Si", 0.4963, 0.9998, 0.9998], ["Si", 0.6671, 0.3313, 0.0011], ["Si", 0.8332, 0.6641, 0.0012], ["Si", 0.8315, 0.1658, 0.0003], ["C", 0.1666, 0.6685, 0.0135], ["C", 0.332, 0.0041, 0.0133], ["C", 0.1652, 0.1664, 0.0132], ["C", 0.3318, 0.5013, 0.0138], ["C", 0.5005, 0.8342, 0.0124], ["C", 0.5002, 0.3353, 0.0135], ["C", 0.6658, 0.6664, 0.0131], ["C", 0.8316, 0.9994, 0.0131], ["C", 0.6647, 0.1637, 0.014], ["C", 0.8328, 0.4988, 0.0141], ["C", 0.9971, 0.8334, 0.0145], ["C", 0.999, 0.3338, 0.0137], ["Si", 0.1669, 0.6667, 0.0546], ["Si", 0.3332, 0.0014, 0.0545], ["Si", 0.1665, 0.1662, 0.0545], ["Si", 0.3329, 0.5005, 0.0547], ["Si", 0.5004, 0.8336, 0.054], ["Si", 0.4998, 0.3335, 0.0546], ["Si", 0.6662, 0.6666, 0.0545], ["Si", 0.8324, 0.9994, 0.0543], ["Si", 0.6662, 0.1654, 0.0547], ["Si", 0.8333, 0.4997, 0.0549], ["Si", 0.9994, 0.8334, 0.055], ["Si", 0.0, 0.3333, 0.0547], ["C", 0.1667, 0.5, 0.0682], ["C", 0.3333, 0.8333, 0.0682], ["C", 0.1667, 1.0, 0.0682], ["C", 0.3333, 0.3333, 0.0682], ["C", 0.5, 0.6667, 0.0682], ["C", 0.5, 0.1667, 0.0682], ["C", 0.6667, 0.5, 0.0682], ["C", 0.8333, 0.8333, 0.0682], ["C", 0.6667, 1.0, 0.0682], ["C", 0.8333, 0.3333, 0.0682], ["C", 0.0, 0.6667, 0.0682], ["C", 0.0, 0.1667, 0.0682], ["Si", 0.1667, 0.5, 0.1093], ["Si", 0.3333, 0.8333, 0.1093], ["Si", 0.1667, 1.0, 0.1093], ["Si", 0.3333, 0.3333, 0.1093], ["Si", 0.5, 0.6667, 0.1093], ["Si", 0.5, 0.1667, 0.1093], ["Si", 0.6667, 0.5, 0.1093], ["Si", 0.8333, 0.8333, 0.1093], ["Si", 0.6667, 1.0, 0.1093], ["Si", 0.8333, 0.3333, 0.1093], ["Si", 0.0, 0.6667, 0.1093], ["Si", 0.0, 0.1667, 0.1093], ["C", 0.1667, 0.6667, 0.123], ["C", 0.3333, 0.0, 0.123], ["C", 0.1667, 0.1667, 0.123], ["C", 0.3333, 0.5, 0.123], ["C", 0.5, 0.8333, 0.123], ["C", 0.5, 0.3333, 0.123], ["C", 0.6667, 0.6667, 0.123], ["C", 0.8333, 0.0, 0.123], ["C", 0.6667, 0.1667, 0.123], ["C", 0.8333, 0.5, 0.123], ["C", 0.0, 0.8333, 0.123], ["C", 0.0, 0.3333, 0.123], ["Si", 0.1667, 0.6667, 0.164], ["Si", 0.3333, 0.0, 0.164], ["Si", 0.1667, 0.1667, 0.164], ["Si", 0.3333, 0.5, 0.164], ["Si", 0.5, 0.8333, 0.164], ["Si", 0.5, 0.3333, 0.164], ["Si", 0.6667, 0.6667, 0.164], ["Si", 0.8333, 0.0, 0.164], ["Si", 0.6667, 0.1667, 0.164], ["Si", 0.8333, 0.5, 0.164], ["Si", 0.0, 0.8333, 0.164], ["Si", 0.0, 0.3333, 0.164], ["C", 1.0, 0.5, 0.1776], ["C", 0.1667, 0.8333, 0.1776], ["C", 0.0, 0.0, 0.1776], ["C", 0.1667, 0.3333, 0.1776], ["C", 0.3333, 0.6667, 0.1776], ["C", 0.3333, 0.1667, 0.1776], ["C", 0.5, 0.5, 0.1776], ["C", 0.6667, 0.8333, 0.1776], ["C", 0.5, 1.0, 0.1776], ["C", 0.6667, 0.3333, 0.1776], ["C", 0.8333, 0.6667, 0.1776], ["C", 0.8333, 0.1667, 0.1776], ["Si", 1.0, 0.5, 0.2187], ["Si", 0.1667, 0.8333, 0.2187], ["Si", 0.0, 0.0, 0.2187], ["Si", 0.1667, 0.3333, 0.2187], ["Si", 0.3333, 0.6667, 0.2187], ["Si", 0.3333, 0.1667, 0.2187], ["Si", 0.5, 0.5, 0.2187], ["Si", 0.6667, 0.8333, 0.2187], ["Si", 0.5, 1.0, 0.2187], ["Si", 0.6667, 0.3333, 0.2187], ["Si", 0.8333, 0.6667, 0.2187], ["Si", 0.8333, 0.1667, 0.2187], ["C", 0.1667, 0.6667, 0.2324], ["C", 0.3333, 0.0, 0.2324], ["C", 0.1667, 0.1667, 0.2324], ["C", 0.3333, 0.5, 0.2324], ["C", 0.5, 0.8333, 0.2324], ["C", 0.5, 0.3333, 0.2324], ["C", 0.6667, 0.6667, 0.2324], ["C", 0.8333, 0.0, 0.2324], ["C", 0.6667, 0.1667, 0.2324], ["C", 0.8333, 0.5, 0.2324], ["C", 0.0, 0.8333, 0.2324], ["C", 0.0, 0.3333, 0.2324], ["H", 0.1667, 0.6667, 0.2556], ["H", 0.3333, 0.0, 0.2556], ["H", 0.1667, 0.1667, 0.2556], ["H", 0.3333, 0.5, 0.2556], ["H", 0.5, 0.8333, 0.2556], ["H", 0.5, 0.3333, 0.2556], ["H", 0.6667, 0.6667, 0.2556], ["H", 0.8333, 0.0, 0.2556], ["H", 0.6667, 0.1667, 0.2556], ["H", 0.8333, 0.5, 0.2556], ["H", 0.0, 0.8333, 0.2556], ["H", 0.0, 0.3333, 0.2556], ["O", 0.572, 0.4529, 0.8673], ["O", 0.8019, 0.3267, 0.7209], ["O", 0.8416, 0.5455, 0.8952], ["Zr", 0.3305, 0.5656, 0.7215], ["Si", 0.4747, 0.9619, 0.8911], ["Zr", 0.0691, 0.5393, 0.8387], ["N", 0.9554, 0.0541, 0.7877], ["N", 0.59, 0.8543, 0.8103], ["Zr", 0.1346, 0.1658, 0.7372], ["O", 0.9958, 0.5139, 0.6286], ["N", 0.401, 0.4617, 0.8217], ["O", 0.2371, 0.2853, 0.7803], ["Si", 0.6238, 0.2152, 0.7213], ["Si", 0.2905, 0.4537, 0.7932], ["N", 0.8586, 0.3577, 0.8387], ["N", 0.3409, 0.6774, 0.961], ["O", 0.0036, 0.3305, 0.685], ["Zr", 0.0968, 0.213, 0.8173], ["O", 0.0501, 0.9548, 0.8288], ["N", 0.3466, 0.2064, 0.9602], ["O", 0.5824, 0.3581, 0.9153], ["O", 0.1942, 0.5012, 0.8639], ["O", 0.7873, 0.0535, 0.6761], ["N", 0.6732, 0.8149, 0.9602], ["Zr", 0.9999, 0.1395, 0.6597], ["O", 0.5466, 0.8629, 0.6774], ["O", 0.18, 0.2151, 0.8603], ["Si", 0.3279, 0.3508, 0.9487], ["Si", 0.6548, 0.9828, 0.6489], ["Si", 0.8475, 0.1009, 0.7683], ["O", 0.6787, 0.371, 0.6313], ["O", 0.998, 0.0047, 0.6309], ["O", 0.2067, 0.8503, 0.6303], ["Zr", 0.9985, 0.3367, 0.9436], ["N", 0.1722, 0.3348, 0.9626], ["O", 0.8424, 0.1756, 0.9645], ["Zr", 0.0248, 0.9961, 0.8716], ["Zr", 0.1901, 0.8733, 0.7146], ["Si", 0.8259, 0.6828, 0.7028], ["N", 0.6156, 0.3105, 0.8071], ["O", 0.6637, 0.3134, 0.9662], ["O", 0.9886, 0.9877, 0.9644], ["Zr", 0.3453, 0.4503, 0.8697], ["Zr", 0.1182, 0.5929, 0.7702], ["Si", 0.6725, 0.5045, 0.8977], ["N", 0.0022, 0.8507, 0.9013], ["N", 0.5376, 0.2605, 0.7479], ["N", 0.9271, 0.1658, 0.7353], ["O", 0.8402, 0.6639, 0.9655], ["O", 0.2777, 0.6105, 0.6837], ["N", 0.683, 0.6658, 0.9082], ["O", 0.7219, 0.5511, 0.6795], ["O", 0.1802, 0.005, 0.7474], ["Zr", 0.4839, 0.6665, 0.6562], ["Zr", 0.5294, 0.4095, 0.7134], ["O", 0.994, 0.7454, 0.7651], ["O", 0.7573, 0.5757, 0.7331], ["Zr", 0.7961, 0.9076, 0.8228], ["N", 0.6504, 0.8364, 0.6317], ["N", 0.8848, 0.4923, 0.7828], ["O", 0.4671, 0.8317, 0.9111], ["O", 0.7931, 0.8123, 0.7052], ["Zr", 0.4119, 0.884, 0.8166], ["Zr", 0.2784, 0.8062, 0.9387], ["N", 0.1215, 0.4243, 0.8043], ["Si", 0.7911, 0.3368, 0.8037], ["Zr", 0.1245, 0.4861, 0.6537], ["Zr", 0.5066, 0.1845, 0.9397], ["Si", 0.6865, 0.5191, 0.6436], ["O", 0.3399, 0.1335, 0.6319], ["O", 0.1191, 0.6742, 0.9117], ["O", 0.6323, 0.1075, 0.891], ["O", 0.5619, 0.2674, 0.6936], ["O", 0.3118, 0.969, 0.6805], ["Zr", 0.6877, 0.9335, 0.7124], ["Zr", 0.8609, 0.8162, 0.9404], ["O", 0.37, 0.0015, 0.9104], ["O", 0.3187, 0.6421, 0.6292], ["O", 0.8102, 0.1349, 0.6298], ["O", 0.8277, 0.6577, 0.6294], ["O", 0.0443, 0.694, 0.8583], ["Si", 0.6745, 0.7442, 0.8758], ["N", 0.5095, 0.006, 0.6341], ["N", 0.7054, 0.6424, 0.7862], ["O", 0.9951, 0.7346, 0.6997], ["O", 0.3199, 0.3574, 0.7266], ["O", 0.4773, 0.0024, 0.964], ["O", 0.9578, 0.2822, 0.9009], ["O", 0.1607, 0.8402, 0.9662], ["O", 0.904, 0.1269, 0.8372], ["Si", 0.949, 0.3182, 0.7185], ["O", 0.5224, 0.743, 0.7307], ["O", 0.3454, 0.4149, 0.9153], ["N", 0.5314, 0.5187, 0.6338], ["O", 0.5905, 0.0537, 0.7226], ["O", 0.4745, 0.497, 0.964], ["Si", 0.0036, 0.6941, 0.8922], ["O", 0.9999, 0.4963, 0.9649], ["Zr", 0.572, 0.732, 0.7732], ["Zr", 0.5046, 0.6851, 0.9354], ["Si", 0.3471, 0.9926, 0.6457], ["O", 0.4868, 0.5547, 0.6942], ["O", 0.7137, 0.9417, 0.7587], ["Si", 0.8265, 0.6063, 0.7682], ["O", 0.7839, 0.1953, 0.7856], ["O", 0.0904, 0.4535, 0.7345], ["O", 0.1014, 0.1157, 0.696], ["O", 0.4183, 0.9173, 0.8582], ["O", 0.7313, 0.7044, 0.8447], ["O", 0.4977, 0.6663, 0.8729], ["N", 0.1416, 0.325, 0.6345], ["Si", 0.5018, 0.1988, 0.7817], ["Zr", 0.6051, 0.4956, 0.8236], ["N", 0.3735, 0.0367, 0.7942], ["Zr", 0.142, 0.9075, 0.7917], ["Zr", 0.8219, 0.1956, 0.8698], ["N", 0.3467, 0.5921, 0.77], ["N", 0.7973, 0.929, 0.872], ["O", 0.233, 0.7437, 0.7376], ["N", 0.1953, 0.7446, 0.8058]]}, "definitions": "The barrier for holes is the channel's valence edge less the insulator's, and that for electrons is the insulator's conduction edge less the channel's. By our own rule, the glass's valence edge passes over one filled level for every 20 anions, which in oxides usually puts it 0.2 to 0.7 eV under the highest, and with nitrogen can put it further. Its conduction edge passes over up to as many empty levels that are spread over fewer than ten atoms.", "run_times": ["r²SCAN and HSE06 on the channel's crystal (8 atoms): 8 s on 16 vCPUs (Intel Xeon).", "melt, quench and vibrations of the glass with PET-MAD, 6 runs (110 atoms): 3,071 to 3,466 s each on 4 vCPUs (AMD EPYC).", "r²SCAN relaxation of the glass in the DFT code, 6 runs (110 atoms): 198 to 617 s each on 16 vCPUs (AMD EPYC, Intel Xeon).", "levels of the glass in the DFT code, once with HSE06 and twice with dielectric-dependent PBE0, 6 runs (110 atoms): 205 to 353 s each on 16 vCPUs (AMD EPYC, Intel Xeon).", "melt and quench of the insulator on the channel with PET-MAD, 10 runs (288 atoms): 1,504 to 2,338 s each on 16 vCPUs (AMD EPYC).", "r²SCAN relaxation of the stack in the DFT code, 10 runs (384 atoms): 191 to 587 s each on 16 vCPUs (AMD EPYC)."]}